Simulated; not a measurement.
{"formula": "NiCr3S6", "space_group": "R-3", "property": "electric field gradients and quadrupole couplings", "method": {"name": "r²SCAN", "program": "our DFT code", "known_error": "In our tests on 74 crystals, none a known magnet or with a U, 83 quadrupole couplings lay typically 10% from the measured ones, but small ones can be far off, and in four salts with nearly degenerate d orbitals Fe's Mössbauer splittings were mostly 1.6 to 3 times too large."}, "notes": ["The gradients are for atoms at rest. Vzz is the tensor's principal value of largest size. A coupling is the size of eQVzz/h, for the isotope's tabulated quadrupole moment Q (Stone, IAEA, INDC(NDS)-0833, 2021). A site's number counts its element's sites in the structure's order.", "The gradient at Ni is less sure than the known error says. In our repeats of gradients over 0.3 × 10²¹ V/m² that passed our other checks, our DFT code's and VASP's sizes differed by over a quarter at 17 of 48 sites of Ni and 12 of 44 of Ir, against 4% of all others.", "The gradients are those of the magnetic state, whose order, uneven filling of the orbitals or slight distortion can give a site a gradient or an asymmetry that the structure's symmetry forbids. Where it makes a site's atoms differ, the largest is given. An NQR line leaves out the hyperfine field of that order, which would split it.", "The remaining notes are on the crystal's structure and ground state.", "Without a U, r²SCAN can turn an insulating sulfide or selenide with moments into a metal, as r²SCAN did GaV₄S₈ in our tests, though most such metals had no gap in HSE06 either.", "r²SCAN can give a metal moments that are too large, or that the real one lacks, and can choose the wrong order."], "caution": "Some of these results are doubtful; see the notes after them.", "structure": {"cell": {"a": 5.954, "c": 16.455}, "sites": [["Ni", "3a", 0, 0, 0], ["Cr", "3b", 0, 0, 0.5], ["Cr", "6c", 0, 0, 0.1757], ["S", "18f", 0.006, 0.3461, 0.7534]], "relaxed_in": "r²SCAN", "starting_structure": "a calculated one from the Alexandria database"}, "values": {"sites": {"Ni": {"Vzz_1e21_V_per_m2": -1.58, "asymmetry": 0.0, "isotope": "61Ni", "quadrupole_coupling_size_MHz": 6.19, "highest_NQR_line_MHz": 3.09}, "Cr1": {"Vzz_1e21_V_per_m2": 1.15, "asymmetry": 0.0, "isotope": "53Cr", "quadrupole_coupling_size_MHz": 4.16, "highest_NQR_line_MHz": 2.08}, "Cr2": {"Vzz_1e21_V_per_m2": 0.93, "asymmetry": 0.0, "isotope": "53Cr", "quadrupole_coupling_size_MHz": 3.38, "highest_NQR_line_MHz": 1.69}, "S": {"Vzz_1e21_V_per_m2": 3.69, "asymmetry": 0.25, "Vzz_axis": "towards a neighbouring Ni", "isotope": "33S", "quadrupole_coupling_size_MHz": 6.19, "highest_NQR_line_MHz": 3.13}}}, "ground_state": {"method": "r²SCAN", "program": "our DFT code", "energy_above_hull_meV_per_atom": 50, "magnetic_order": "ferrimagnetic"}, "notes_on_the_results": {"notes": ["By Löwdin's projections, S's p orbital along the axis of Vzz holds 1.52 electrons, and the two across it 1.57 each on average. These counts move charge from anions to cations, so they compare only between sites with like neighbours, and to about 0.03 electron. In our tests an imbalance of under 0.2 electron followed the gradient poorly.", "At Ni, Cr1 and Cr2, a coarser mesh of k-points may change the gradient by up to a quarter, or by 0.04 × 10²¹ V/m² where it is small.", "The remaining notes are on the crystal's structure and ground state.", "The Ni ions lie on a symmetry axis and, by a rough count from the net moment, may have their d level partly filled, and no run started from a Jahn–Teller distortion that alternates from ion to ion. So r²SCAN could have missed a gap that needs such a distortion, or an order of the orbitals or charges."]}, "run_times": {"this_property": ["Our DFT code, r²SCAN single point with electric field gradients, 2 runs (10 atoms, spin-polarised): 55 s (11×11×11 k-mesh) and 91 s (14×14×14 k-mesh) on 16 vCPUs (AMD EPYC).", "Our DFT code, r²SCAN single point (10 atoms, 648 k-points, spin-polarised): 42 s on 16 vCPUs (AMD EPYC).", "Together these used 50 vCPU-minutes."]}}